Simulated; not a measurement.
{"formula": "Sc2Nb4Ga3C3", "space_group": "C2/c", "property": "orbital make-up of the electronic states", "method": {"name": "r²SCAN, with Löwdin's projections of the states", "program": "our DFT code", "known_error": "In our tests on 61 crystals, our DFT code and VASP agreed within 0.05 eV on a centre and 1 point on a share nine times in ten, but another choice of orbitals often changes a share by 10 to 60% of itself, and typically moves a centre by 0.1 eV, or by 0.3 for an early metal's d and 0.7 for a metal's p."}, "notes": ["Our DFT code projects the states on free atoms' orbitals, made orthogonal by Löwdin's method, and our own script averages over energy, so counts and shares are approximate.", "A shell's centre is the mean energy of the middle 80% of its filled states, over all its element's atoms, and its marks are the means around their 10% and 90% points. Its count includes its share of the bonds, so a formally empty shell has one too.", "Energies are from the Fermi level, and states are counted down to −17 eV. A shell may have gaps between its marks, so its centre is a mean and needn't be a level. Weight in a distant band can pull a mark far out, and the centre too.", "Densities of states are of both spins, and are converged to about 5%, except beside narrow peaks and in dips. Those at the Fermi level are averaged over about 0.1 eV, so beside a steep edge they take in its tail.", "The rest of the states lies in shells that aren't named, such as most elements' outer s, or in no orbital, as between the atoms. Most metals' empty p shells aren't projected on, so their neighbours' counts and shares take in part of that weight.", "The d shell of Sc is wide enough to take in part of the neighbours' states, so its weight in the filled states and at the Fermi level can be too high."], "structure": {"cell": {"a": 9.571, "b": 5.518, "c": 14.131, "beta": 103.34}, "sites": [["Sc", "8f", 0.0452, 0.0801, 0.8988], ["Nb", "8f", 0.1118, 0.4082, 0.0835], ["Nb", "8f", 0.2258, 0.4202, 0.4165], ["Ga", "4e", 0, 0.4818, 0.25], ["Ga", "8f", 0.2172, 0.132, 0.2517], ["C", "4c", 0.25, 0.25, 0], ["C", "8f", 0.0844, 0.2531, 0.4999]], "relaxed_in": "r²SCAN", "starting_structure": "a calculated one from the Open Quantum Materials Database"}, "values": {"filled_shells": {"Sc 3d": {"electrons_per_atom": 1.8, "centre_eV": -2.45, "lower_mark_eV": null, "upper_mark_eV": -0.4}, "Nb 4d": {"electrons_per_atom": 4.1, "centre_eV": -3.17, "lower_mark_eV": null, "upper_mark_eV": -0.7}, "Ga 4s": {"electrons_per_atom": 1.1, "centre_eV": -6.62, "lower_mark_eV": -9.1, "upper_mark_eV": -3.1}, "Ga 4p": {"electrons_per_atom": 2.3, "centre_eV": -2.98, "lower_mark_eV": null, "upper_mark_eV": -1.1}, "C 2p": {"electrons_per_atom": 3.2, "centre_eV": -4.04, "lower_mark_eV": -5.3, "upper_mark_eV": -2.4}}, "states_at_the_fermi_level_per_eV_per_atom": 0.55, "mean_states_per_eV_per_atom_in_ranges_from_the_fermi_level": {"−1.5 to 0 eV": 0.37, "−0.3 to 0 eV": 0.38, "0 to 0.3 eV": 0.46, "0 to 1.5 eV": 0.49}, "shares_at_the_fermi_level_percent": {"Nb 4d": 50, "Sc 3d": 26, "Ga 4p": 13, "C 2p": 4, "Ga 4s": 2, "the rest": 5}, "states_at_the_fermi_level_per_eV_per_atom_of_its_element": {"Sc 3d": 0.87, "Nb 4d": 0.83, "Ga 4s": 0.049, "Ga 4p": 0.28, "C 2p": 0.09}}, "ground_state": {"method": "r²SCAN", "program": "our DFT code", "energy_above_hull_meV_per_atom": 0, "magnetic_order": "none"}, "notes_on_the_results": {"notes": ["Part of Sc 3d lies far down, among the s bands, which pull its lower mark down to −7.3 eV, so that isn't given as a value.", "Part of Nb 4d lies far down, among the s bands, which pull its lower mark down to −7.7 eV, so that isn't given as a value.", "Part of Ga 4p lies far down, among the s bands, which pull its lower mark down to −7.4 eV, so that isn't given as a value.", "Within 1.5 eV of the Fermi level the density of states, per eV and atom and averaged over about 0.1 eV, is highest (0.63) at +1.15 eV. Within 1.5 eV of the Fermi level it is lowest (0.23) at −0.35 eV."]}, "run_times": {"this_property": ["Our DFT code, r²SCAN single point with density of states (24 atoms, 8×8×8 k-mesh, 14×14×14 k-mesh for the density of states): 3.8 min on 16 vCPUs (AMD EPYC)."]}}